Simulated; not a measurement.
{"formula": "Cu6AgGa6", "space_group": "Immm", "property": "relaxed structure and formation energy", "method": {"name": "r²SCAN", "program": "dft", "known_error": "On alloys and other crystals with few anions or none in our tests, it missed measured formation enthalpies by 0.05 eV per atom and volumes by 1.5% on average. Its competing phases and elements may have used any of our builds. Put on one zero, their energies agreed within 0.13 meV per atom in nine of ten, but about one magnetic run in fifty ended in another state."}, "notes": ["A learned potential took the relaxation's first steps, and DFT finished it. No distortion of lower symmetry was looked for, except any that an order of spins or orbitals brings, so the crystal may be unstable against one.", "The hull is built from a list of measured and predicted phases of these elements, in the same method. Most of those were relaxed by a learned potential and then loosely by DFT, which in a few left the potential's cell as it was.", "In our tests the cohesive energies of 22 transition metals missed by 0.4 eV per atom on average, and a compound carries its elements' errors in proportion.", "The states at the Fermi level are averaged over about 0.1 eV.", "A label such as Cu1 counts that element's sites, in the structure's order.", "The formation energy is relative to fcc Cu, fcc Ag and α-Ga.", "Our list of phases has no other structure of this formula, so none was compared."], "structure": {"cell": {"a": 5.021, "b": 8.243, "c": 8.824}, "sites": [["Cu", "4g", 0, 0.2471, 0], ["Cu", "8k", 0.25, 0.25, 0.25], ["Ag", "2b", 0, 0.5, 0.5], ["Ga", "4h", 0, 0.1527, 0.5], ["Ga", "4i", 0, 0, 0.1708], ["Ga", "4j", 0.5, 0, 0.3393]], "relaxed_in": "r²SCAN", "before_relaxation": {"source": "a calculated one from the Alexandria database", "space_group": "Immm", "cell": {"a": 5.166, "b": 8.404, "c": 8.759}, "sites": [["Cu", "4g", 0, 0.2463, 0], ["Cu", "8k", 0.25, 0.25, 0.25], ["Ag", "2b", 0, 0.5, 0.5], ["Ga", "4h", 0, 0.1545, 0.5], ["Ga", "4i", 0, 0, 0.1748], ["Ga", "4j", 0.5, 0, 0.3403]]}}, "values": {"formation_energy_eV_per_atom": -0.062, "energy_above_hull_meV_per_atom": 45, "cohesive_energy_eV_per_atom": 3.39, "band_gap_eV": 0.0, "states_at_fermi_level_per_eV_per_atom": 0.28, "unenhanced_sommerfeld_coefficient_mJ_per_K2_per_mol_of_atoms": 0.66, "density_g_per_cm3": 8.25, "volume_Å3_per_atom": 14.04, "magnetic_order": "none", "dimensions_of_bonding": 3, "is_polar": false, "nearest_neighbours_Å": {"Cu–Cu": 2.51, "Cu–Ga": 2.51, "Ga–Ga": 2.52, "Ag–Ga": 2.86}, "neighbours": {"Cu1": "6 Ga (2 at 2.52, 2 at 2.53 and 2 at 2.64 Å), 4 Cu at 2.54 Å and 2 Ag at 3.23 Å [distorted icosahedron]", "Cu2": "4 Cu (2 at 2.51 and 2 at 2.54 Å), 6 Ga (2 at 2.51, 2 at 2.54 and 2 at 2.66 Å) and 2 Ag at 3.27 Å [distorted icosahedron]", "Ag": "8 Ga (2 at 2.86, 4 at 2.93 and 2 at 2.99 Å) and 12 Cu (4 at 3.23 and 8 at 3.27 Å)", "Ga1": "7 Ga (1 at 2.52, 4 at 3.15 and 2 at 3.17 Å), 6 Cu (2 at 2.64 and 4 at 2.66 Å) and 1 Ag at 2.86 Å", "Ga2": "6 Cu (4 at 2.51 and 2 at 2.53 Å), 5 Ga (2 at 2.92, 1 at 3.01 and 2 at 3.17 Å) and 2 Ag at 2.93 Å", "Ga3": "6 Cu (2 at 2.52 and 4 at 2.54 Å), 7 Ga (1 at 2.84, 2 at 2.92 and 4 at 3.15 Å) and 1 Ag at 2.99 Å"}, "lowest_mixture_of_other_formulas": [{"formula": "CuGa", "space_group": "C2/m", "share_of_atoms": 0.923, "formation_energy_eV_per_atom": -0.116, "structure_is_from": "our own calculations"}, {"formula": "Ag", "share_of_atoms": 0.077}], "energy_above_that_mixture_meV_per_atom": 45}, "notes_on_the_results": {"notes": ["The relaxed crystal is itself among the listed phases, one from Alexandria.", "No lower state came from starting with parallel spins."]}, "run_times": {"relaxation_and_ground_state": ["The learned potential PET-MAD, first guess at the structure, which DFT may not use (13 atoms): 10 s on 4 vCPUs (Intel Xeon).", "r²SCAN single point, 4 runs (13 atoms): from 15 s (45 k-points, spin-polarised) to 26 s (180 k-points, spin-polarised, light settings) on 4 vCPUs (AMD EPYC), summing to 80 s.", "r²SCAN single point (13 atoms, 500 k-points): 9 s on 16 vCPUs (AMD EPYC).", "r²SCAN relaxation, 2 runs (13 atoms): 24 s (500 k-points, 5 steps) and 34 s (256 k-points, 13 steps) on 16 vCPUs (AMD EPYC).", "r²SCAN single point with band energies (13 atoms, 256 k-points, bands at 228 k-points): 21 s on 16 vCPUs (AMD EPYC).", "Together these used 29 vCPU-minutes."]}}